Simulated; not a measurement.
{"formula": "RbLiCe2S4", "space_group": "Cmcm", "property": "lattice thermal conductivity", "of": {"temperature_K": 600}, "method": {"name": "the phonons' Boltzmann equation with three-phonon, four-phonon and isotope scattering but none by spins, and wave-like tunnelling between branches, on forces from r²SCAN+rVV10", "program": "The DFT code, phono3py 4.13 and FourPhonon 1.3, with our own scripts for the force constants", "known_error": "In our test of r²SCAN near 300 K on 7 crystals with such strongly damped phonons, it was typically a factor of 1.4 from the measured value, and mostly too low. None of those was a metal or a magnet, or held hydrogen."}, "notes": ["The crystal is taken as perfectly ordered, and any mixing of its elements on one kind of site, as in a solid solution, would usually lower the conductivity, and greatly if their masses differ widely.", "The conductivity is a mean over directions, for the perfect lattice as it is at 0 K, whether or not that survives to this temperature.", "The force constants were fitted to the forces in 46 randomly displaced supercells, with Born charges found by perturbation theory with PBEsol+U, on the crystal as relaxed in that, with a U of 4 eV on Ce.", "The forces are those of the antiferromagnetic state that was calculated, at 0 K. Heat that the spins carry is left out, and so is their scattering of phonons. That scattering would lower the lattice's part, above all where the spins are disordered. In our test at 300 K, MnF₂, MnO and MnTe, and NiO and Fe₂O₃ with a U, came out at 0.7 to 1.4 times their measured conductivities, but Cr₂O₃ at 3.4 times.", "The strongest bonds set the cubic forces' share, which says little of a loosely held atom.", "The carriers' medians are weighted by the heat that each mode carries, and that of the free path needn't be the product of the other two. These medians follow whichever modes still carry the heat, so more scattering can raise them.", "Branches are counted from the lowest at each wavevector.", "The phonons' mesh has 650 wavevectors, and a listed mode's share of the heat is that of all its equivalent wavevectors together. The modes nearest Γ also stand for the longer waves that the mesh misses, so their shares, and those of the lowest frequencies, depend on the mesh. The four-phonon rates are sampled at random, so the lifetime and share of a mode that is scattered mostly that way can be far off.", "Tunnelling between branches is in the conductivity, and is left out of the shares of the heat and of the medians.", "An element's sites are numbered in the order in which the structure lists them.", "The heat capacity and the diffusivity too are the vibrations' alone.", "Wavevectors q are in the reciprocal axes of the conventional cell.", "The remaining notes are on the crystal's structure and ground state.", "r²SCAN leaves the 4f electron of trivalent Ce at the Fermi level, which can make an insulator a metal. A partly filled 4f shell has several states in r²SCAN, and a calculation can end in one that is up to 0.1 eV per atom above the lowest.", "Beside the open 4f shell of trivalent Ce, Eu or Yb, the gap in r²SCAN+rVV10 usually opens at the 4f levels, and was 4 to 8 times too narrow in our tests on five oxides.", "r²SCAN+rVV10 can choose the wrong magnetic order, or give one to a crystal that really has none."], "caution": "Some of these results are doubtful; see the notes after them.", "values": {"conductivity_W_per_m_K": 1.3, "conductivity_by_axis_W_per_m_K": {"a": 1.8, "b": 1.0, "c": 1.1}, "isotopically_pure_conductivity_W_per_m_K": 1.3, "conductivity_in_100_nm_grains_W_per_m_K": 1.0, "conductivity_by_axis_within_one_100_nm_grain_W_per_m_K": {"a": 1.4, "b": 0.77, "c": 0.84}, "frequency_below_which_heat_is_carried_in_100_nm_grains_cm-1": {"50%": 47, "90%": 126}, "percent_of_heat_by_the_lowest_three_branches_in_100_nm_grains": 55, "lattice_thermal_diffusivity_mm2_per_s": 0.84, "isochoric_heat_capacity_MJ_per_m3_K": 1.55, "heat_carriers": {"median_free_path_nm": 19, "median_speed_km_per_s": 2.2, "median_lifetime_ps": 7.8, "percent_of_heat_capacity_that_carries_half_the_heat": 0.72}, "frequency_below_which_heat_is_carried_cm-1": {"50%": 38, "90%": 108}, "percent_of_heat_by_frequency_cm-1": {"0 to 20": 20, "20 to 40": 33, "40 to 60": 18, "60 to 80": 11, "80 to 100": 6, "100 to 120": 3, "120 to 140": 2, "140 to 160": 0, "160 to 180": 1, "over 180": 5}, "percent_of_heat_by_branch": {"1": 23, "2": 20, "3": 21, "4": 7, "5": 5, "6": 1, "7 to 48": 21}, "modes_that_carry_the_most_heat": [{"branch": 3, "at": "q = (1/13, 0, 0)", "equivalent_wavevectors": 2, "frequency_cm-1": 29, "speed_km_per_s": 4.6, "lifetime_ps": 26, "percent_of_heat": 3.4}, {"branch": 3, "at": "q = (1/13, 0, 1/5)", "equivalent_wavevectors": 4, "frequency_cm-1": 35, "speed_km_per_s": 4.4, "lifetime_ps": 17, "percent_of_heat": 3.0}, {"branch": 1, "at": "q = (0, 1/5, 1/5)", "equivalent_wavevectors": 4, "frequency_cm-1": 14, "speed_km_per_s": 2.1, "lifetime_ps": 80, "percent_of_heat": 2.8}, {"branch": 3, "at": "q = (0, 0, 1/5)", "equivalent_wavevectors": 2, "frequency_cm-1": 19, "speed_km_per_s": 4.0, "lifetime_ps": 39, "percent_of_heat": 2.7}, {"branch": 3, "at": "q = (0, 1/5, 0)", "equivalent_wavevectors": 2, "frequency_cm-1": 19, "speed_km_per_s": 4.0, "lifetime_ps": 36, "percent_of_heat": 2.5}, {"branch": 1, "at": "q = (1/13, 1/5, 0)", "equivalent_wavevectors": 4, "frequency_cm-1": 19, "speed_km_per_s": 2.4, "lifetime_ps": 42, "percent_of_heat": 2.3}, {"branch": 1, "at": "q = (1/13, 0, 1/5)", "equivalent_wavevectors": 4, "frequency_cm-1": 20, "speed_km_per_s": 2.5, "lifetime_ps": 39, "percent_of_heat": 2.2}, {"branch": 3, "at": "q = (1/13, 1/5, 0)", "equivalent_wavevectors": 4, "frequency_cm-1": 37, "speed_km_per_s": 4.6, "lifetime_ps": 9.6, "percent_of_heat": 1.9}], "heat_capacity_weighted_anharmonic_linewidth_percent_of_frequency": 4.8, "that_linewidth_without_four_phonon_scattering_percent": 3.0, "cubic_forces_at_classical_thermal_displacements_percent_of_harmonic": 27, "four_phonon_percent_of_heat_carrying_phonons_scattering": 18, "tunnelling_percent_of_conductivity": 13}, "structure": {"cell": {"a": 4.199, "b": 13.987, "c": 14.279}, "sites": [["Rb", "4c", 0, 0.1064, 0.25], ["Li", "4c", 0, 0.8331, 0.25], ["Ce", "8f", 0, 0.3665, 0.0598], ["S", "4a", 0, 0, 0], ["S", "4c", 0, 0.4205, 0.25], ["S", "8f", 0, 0.2599, 0.6092]], "relaxed_in": "r²SCAN+rVV10", "starting_structure": "a calculated one from the Alexandria database"}, "ground_state": {"method": "r²SCAN+rVV10", "program": "dft", "energy_above_hull_meV_per_atom": 0, "magnetic_order": "antiferromagnetic", "kind_of_order_is_decided_in_this_method": false}, "notes_on_the_results": {"notes": ["The conductivity would be 26% higher without four-phonon scattering, and unchanged in the relaxation-time approximation.", "Our own correction for the longest sound waves, which phono3py's mesh samples poorly, gives 12% of the conductivity.", "The grains' walls are taken to scatter every phonon. The conductivity in grains includes 0.17 W/(m K) of tunnelling, which was calculated again with the walls' scattering added to the modes' widths. The values by axis within one grain include tunnelling.", "Tunnelling isn't calculated again for the mean values without four-phonon scattering and with one isotope of each element, but is held at 0.16 W/(m K).", "By the fitted force constants, the lowest optical mode at Γ is 36 cm⁻¹, moving the atoms mostly along b, with 61% of its kinetic energy on Ce, 27% on S (15% on S1 and 12% on S3) and 12% on Rb; and the lowest mode of the waves that double the cell, at q = (0, 0, 1/2), is 25 cm⁻¹, moving the atoms mostly along b, with 59% of its kinetic energy on Ce, 26% on S (13% on S3) and 13% on Rb. Under 40 cm⁻¹ the fit can be off by tens of cm⁻¹, and can hide a weak instability. A mode can be low because its atoms are heavy, so these shares needn't show which atom is held most loosely.", "At 600 K its phonons are strongly damped. Heat then also shifts their frequencies, which is left out, and can change the value by a third or more.", "The fitted force constants give no imaginary phonon.", "Its harmonic spectrum, by frozen waves, isn't settled, since in the runs for the forces the crystal didn't keep the energy or the gap with which it relaxed. So its stability isn't known, and the same may have spoilt the numbers here.", "The remaining notes are on the crystal's structure and ground state.", "The magnetic order is undecided, since the states that were compared may fill their orbitals differently."]}, "run_times": {"this_property": ["Drawing of randomly displaced supercells: 2 s on 4 vCPUs (AMD EPYC).", "r²SCAN+rVV10 single point, 48 runs (spin-polarised): from 2.0 min (96 atoms, 2×2×2 k-mesh) to 25 min (160 atoms, 2×2×2 k-mesh) on 16 vCPUs, summing to 7.9 h.", "r²SCAN+rVV10 single point, 2 runs (160 atoms, 12 k-points, spin-polarised): 11 to 17 min each on 32 vCPUs (Intel Xeon).", "PBEsol+U single point, 2 runs (32 atoms, 12 k-points, spin-polarised): 3.1 to 4.5 min each on 4 vCPUs (Intel Xeon).", "PBEsol+U single point, 2 runs (32 atoms, spin-polarised): 35 s (48 k-points) and 85 s (12 k-points) on 16 vCPUs (AMD EPYC).", "PBEsol+U search for the lowest filling of the orbitals (32 atoms, 4 k-points, spin-polarised, light settings): 16 min on 4 vCPUs (Intel Xeon).", "PBEsol+U relaxation (32 atoms, 12 k-points, spin-polarised, 6 steps): 1.7 min on 16 vCPUs (AMD EPYC).", "PBEsol+U single point with band energies, 3 runs (32 atoms, 48 k-points, spin-polarised): from 47 s (bands at 27 k-points) to 2.1 min (bands at 72 k-points) on 16 vCPUs (AMD EPYC), summing to 4.0 min.", "PBEsol+U DFPT permittivity and Born charges with their ground state (32 atoms, 16 k-points, 160-point k-mesh for the field's response in a reduced basis, spin-polarised): 8.8 min on 16 vCPUs (AMD EPYC).", "phono3py and FourPhonon, phonon Boltzmann transport with three-phonon scattering and randomly sampled four-phonon processes, after a fit of force constants to given forces (16 atoms, 650 three-phonon q-points): 5.2 min on 16 vCPUs (AMD EPYC).", "Together these used 149 vCPU-hours."]}}